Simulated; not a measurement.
{"formula": "Mo0.5Mn0.5O2", "space_group": "P4_2/mnm", "property": "random alloy", "of": {"alloy": "Mo1-xMnxO2", "x": 0.5}, "method": {"name": "r²SCAN+U (U = 1.7 eV on Mn and 2.7 eV on Mo) on a special quasirandom cell of 60 atoms, at 0 K and without the entropy of mixing", "program": "The DFT code, and icet 4.0 for the arrangement", "known_error": "We have no test on such alloys, and in our tests on eight alloys of two metals, the mixing energy missed the measured or fitted one by 17 meV per atom on average, and by 48 in Cu–Au."}, "notes": ["r²SCAN+U can choose the wrong magnetic order for an end member, or give one to a crystal that really has none.", "The distances are means over each shared site's 6 nearest atoms.", "The formation energy is relative to Mn's fitted energy, Mo's fitted energy and O₂'s fitted energy."], "caution": "Some of these results are doubtful; see the notes after them.", "structure": {"cell": {"a": 4.557, "c": 3.127}, "sites": [[{"Mo": 0.5, "Mn": 0.5}, "2a", 0, 0, 0], ["O", "4f", 0.3001, 0.3001, 0]], "relaxed_in": "r²SCAN+U", "starting_structure": "one between the relaxed MoO2 and MnO2, both begun in the structure of MoO2, which is a calculated one from the Materials Project"}, "values": {"mixing_energy_meV_per_atom": -33.3, "interaction_parameter_eV_per_shared_site": -0.4, "formation_energy_eV_per_atom": -1.977, "net_spin_moment_μB_per_atom": 0.83, "mean_sizes_of_spin_moments_in_atomic_spheres_μB": {"Mn": 3.43, "Mo": 0.65, "O": 0.05}, "density_g_per_cm3": 5.5, "volume_Å3_per_atom": 10.82, "volume_above_vegards_law_percent": 4.5, "mean_nearest_neighbour_distances_Å": {"Mo–O": 1.98, "Mn–O": 2.02}}, "ground_state": {"method": "r²SCAN+U", "program": "dft", "energy_above_hull_meV_per_atom": 89}, "notes_on_the_results": {"notes": ["The cell has no gap in r²SCAN+U, so HSE06 wasn't run.", "Among measured and predicted phases the hull is of MnMoO4 (P2/c), and lies 122 meV per atom below the end members in this structure, from which the mixing energy is taken.", "The mixing energy takes the end members on the cell's own k-points, and would be −33.4 meV per atom with them on their usual meshes. In our tests on small cells of metals, the k-points left errors of up to 4 meV per atom in the mixing energy.", "The cell's spins were started in the ferromagnetic order that was found for MoO2, with its ions' orbitals filled as in the end members. Another cell, which was started in MnO2's order, gave a mixing energy of 1.6 meV per atom, at x = 0.5. No other start was tried, so a lower state may exist, and a real alloy's spins may be disordered. The mixing energy is taken from each end member's own lowest state, which for MnO2 is antiferromagnetic.", "The cell comes out as a metal with its U, which suits insulators: a U favours moments, and an order of charges or orbitals that would open a gap can be missed.", "The structure is the supercell's average, in MoO2's symmetry, and the atoms lie up to 0.22 Å from its sites. A learned potential took the relaxation's first steps, and DFT finished it.", "The crystal lies 89 meV per atom above another structure of this formula, one from the Materials Project in space group P2/c. That structure has a formation energy of −2.067 eV per atom and 11.4 Å³ per atom, and is listed with 12 atoms in its primitive cell. On its own mesh of k-points, that structure's gap is 1.2 eV in r²SCAN+U (a full calculation may find another magnetic order, and a gap that differs by about 1 eV).", "Another structure of this formula, a measured one (COD 1527061) in space group C2/m, lies 72 meV per atom below the crystal."]}, "run_times": {"this_property": ["r²SCAN+U single point, 32 runs: from 3 s (6 atoms, 72 k-points, spin-polarised, light settings) to 52 s (24 atoms, 324 k-points, spin-polarised) on 4 vCPUs, summing to 6.0 min.", "r²SCAN+U single point, 4 runs (spin-polarised): from 5 s (6 atoms, 1,296 k-points) to 19 s (24 atoms, 324 k-points) on 16 vCPUs (AMD EPYC), summing to 38 s.", "r²SCAN+U search for the lowest filling of the orbitals, 4 runs (6 atoms, 54 k-points, spin-polarised, light settings): 5 s to 1.7 min each on 4 vCPUs (Intel Xeon), summing to 2.2 min.", "r²SCAN+U relaxation, 3 runs (6 atoms, spin-polarised): from 12 s (512 k-points, 3 steps) to 19 s (192 k-points, 5 steps) on 4 vCPUs, summing to 50 s.", "r²SCAN+U relaxation, 4 runs (spin-polarised): from 8 s (12 atoms, 175 k-points, 7 steps) to 18 s (24 atoms, 128 k-points, 7 steps) on 16 vCPUs (AMD EPYC), summing to 48 s.", "r²SCAN+U single point with band energies, 2 runs (6 atoms, 1,296 k-points, spin-polarised): 13 s (bands at 15 k-points) and 33 s (bands at 282 k-points) on 4 vCPUs.", "The learned potential PET-OMat, first guess at the structure, which DFT may not use (6 atoms): 8 s on 4 vCPUs (Intel Xeon).", "r²SCAN+U single point, 25 runs: from 6 s (6 atoms, 448 k-points, light settings) to 27 s (12 atoms, 8×8×8 k-mesh, spin-polarised) on 4 vCPUs, summing to 5.4 min.", "r²SCAN+U single point, 7 runs (spin-polarised): from 7 s (12 atoms, 256 k-points, light settings) to 7.3 min (60 atoms, 168 k-points) on 16 vCPUs (AMD EPYC), summing to 16 min.", "r²SCAN+U relaxation, 3 runs (spin-polarised): from 11 s (6 atoms, 320 k-points, 5 steps) to 21 s (12 atoms, 5×5×5 k-mesh, 6 steps) on 4 vCPUs, summing to 53 s.", "r²SCAN+U relaxation, 3 runs (spin-polarised): from 16 s (24 atoms, 105 k-points, 5 steps) to 9.3 min (60 atoms, 80 k-points, 7 steps) on 16 vCPUs (AMD EPYC), summing to 16 min.", "r²SCAN+U single point with band energies, 7 runs (spin-polarised): from 8 s (6 atoms, 1,024 k-points, bands at 347 k-points) to 12 min (60 atoms, 168 k-points, bands at 120 k-points) on 16 vCPUs, summing to 59 min.", "r²SCAN+U single point with band energies (6 atoms, 1,024 k-points, bands at 17 k-points, spin-polarised): 18 s on 4 vCPUs (Intel Xeon).", "The learned potential PET-OMat, relaxations of the shaken end members, with the choice of their supercell (60 atoms): 32 s on 4 vCPUs (Intel Xeon).", "icet and the learned potential PET-OMat, search for a special quasirandom structure, and its relaxation to start DFT from (60 atoms): 21 s on 4 vCPUs (Intel Xeon).", "r²SCAN+U relaxation, unconverged, 2 runs (60 atoms, 80 k-points, spin-polarised, 6 steps): 8.4 to 12 min each on 16 vCPUs (AMD EPYC).", "Together these used 31 vCPU-hours.", "Its runs, timed or not, include those on its pure end members."]}}